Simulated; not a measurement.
{"formula": "Mn4GeSiC2", "space_group": "P-6m2", "property": "electric field gradients and quadrupole couplings", "method": {"name": "r²SCAN", "program": "dft", "known_error": "In our tests on 74 crystals, none a known magnet or with a U, 83 quadrupole couplings lay typically 10% from the measured ones, but small ones can be far off, and in four salts with nearly degenerate d orbitals Fe's Mössbauer splittings were mostly 1.6 to 3 times too large."}, "notes": ["The gradients are for atoms at rest. Vzz is the tensor's principal value of largest size. A coupling is the size of eQVzz/h, for the isotope's tabulated quadrupole moment Q (Stone, IAEA, INDC(NDS)-0833, 2021). A site's number counts its element's sites in the structure's order.", "The gradients are those of the magnetic state, whose order, uneven filling of the orbitals or slight distortion can give a site a gradient or an asymmetry that the structure's symmetry forbids. Where it makes a site's atoms differ, the largest is given. An NQR line leaves out the hyperfine field of that order, which would split it.", "The remaining notes are on the crystal's structure and ground state.", "r²SCAN can give a metal moments that are too large, or that the real one lacks, and can choose the wrong order."], "caution": "Some of these results are doubtful; see the notes after them.", "values": {"sites": {"Mn1": {"Vzz_1e21_V_per_m2": -1.99, "asymmetry": 0.0, "Vzz_axis": "along c", "isotope": "55Mn", "quadrupole_coupling_size_MHz": 15.9, "highest_NQR_line_MHz": 4.77}, "Mn2": {"Vzz_1e21_V_per_m2": -1.28, "asymmetry": 0.0, "Vzz_axis": "along c", "isotope": "55Mn", "quadrupole_coupling_size_MHz": 10.2, "highest_NQR_line_MHz": 3.07}, "Ge": {"Vzz_1e21_V_per_m2": -15.2, "asymmetry": 0.0, "isotope": "73Ge", "quadrupole_coupling_size_MHz": 72.2, "highest_NQR_line_MHz": 12.0}, "Si": {"Vzz_1e21_V_per_m2": -6.01, "asymmetry": 0.0}, "C": {"Vzz_1e21_V_per_m2": 0.49, "asymmetry": 0.0}}}, "structure": {"cell": {"a": 2.922, "c": 11.799}, "sites": [["Mn", "2g", 0, 0, 0.3423], ["Mn", "2h", "1/3", "2/3", 0.165], ["Ge", "1a", 0, 0, 0], ["Si", "1d", "1/3", "2/3", 0.5], ["C", "2i", "2/3", "1/3", 0.2525]], "relaxed_in": "r²SCAN", "starting_structure": "a calculated one from the Open Quantum Materials Database"}, "ground_state": {"method": "r²SCAN", "program": "dft", "energy_above_hull_meV_per_atom": 105, "magnetic_order": "antiferromagnetic"}, "notes_on_the_results": {"notes": ["By Löwdin's projections, Mn1's d orbitals hold 5.82 electrons, and dxy + dx²−y² − (dxz + dyz)/2 − dz² is −0.08, with z along the axis of Vzz; Mn2's d orbitals hold 5.80 electrons, and dxy + dx²−y² − (dxz + dyz)/2 − dz² is −0.07, with z along the axis of Vzz. These counts move charge from anions to cations, so they compare only between sites with like neighbours, and to about 0.03 electron. A positive imbalance makes Vzz more positive, but uneven p orbitals, which aren't counted, often outweigh it.", "At Ge, Si and C, a coarser mesh of k-points may change the gradient by up to a quarter, or by 0.04 × 10²¹ V/m² where it is small."]}, "run_times": {"this_property": ["r²SCAN single point with electric field gradients, 2 runs (8 atoms, spin-polarised): 50 s (2,904 k-points) and 85 s (5,488 k-points) on 16 vCPUs (AMD EPYC).", "r²SCAN single point (8 atoms, 1,445 k-points, spin-polarised): 26 s on 16 vCPUs (AMD EPYC).", "Together these used 43 vCPU-minutes."]}}